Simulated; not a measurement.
{"formula": "Cu2P2O7", "space_group": "C2/c", "property": "lattice thermal conductivity", "of": {"temperature_K": 600}, "method": {"name": "the phonons' Boltzmann equation with three-phonon, four-phonon and isotope scattering but none by spins, and wave-like tunnelling between branches, on forces from r²SCAN", "program": "The DFT code, phono3py 4.13 and FourPhonon 1.3, with our own scripts for the force constants", "known_error": "In our tests near 300 K, some in PBEsol, crystals that were too anharmonic for this method or had imaginary modes came out at 0.3 to 4 times the measured value."}, "notes": ["The forces are those of the antiferromagnetic state that was calculated, at 0 K. Heat that the spins carry is left out, and so is their scattering of phonons. That scattering would lower the lattice's part, above all where the spins are disordered. In our test at 300 K, MnF₂, MnO and MnTe, and NiO and Fe₂O₃ with a U, came out at 0.7 to 1.4 times their measured conductivities, but Cr₂O₃ at 3.4 times.", "An element's sites are numbered in the order in which the structure lists them.", "Wavevectors q are in the reciprocal axes of the conventional cell.", "The remaining notes are on the crystal's structure and ground state.", "r²SCAN can choose the wrong magnetic order, or give one to a crystal that really has none."], "caution": "Some of these results are doubtful; see the notes after them.", "structure": {"cell": {"a": 7.034, "b": 8.111, "c": 9.225, "beta": 110.72}, "sites": [["Cu", "8f", 0.0244, 0.1867, 0.4915], ["P", "8f", 0.1925, 0.4887, 0.7067], ["O", "4e", 0, 0.5599, 0.25], ["O", "8f", 0.1277, 0.0009, 0.137], ["O", "8f", 0.164, 0.3509, 0.121], ["O", "8f", 0.2229, 0.3432, 0.6134]], "relaxed_in": "r²SCAN", "starting_structure": "a measured one from the Crystallography Open Database"}, "values": {"conductivity_W_per_m_K": null}, "ground_state": {"method": "r²SCAN", "program": "dft", "energy_above_hull_meV_per_atom": 0, "magnetic_order": "antiferromagnetic"}, "notes_on_the_results": {"notes": ["The conductivity isn't settled, since the calculation gives its phonons a mean width of 8.4% of their frequencies, which is too wide for the method, whose limit is 8%. That width may be the method's error, since the crystal has stiff bonds, with phonons up to 1243 cm⁻¹, and where such bonds swing, as in a molecular ion, this method can overstate four-phonon scattering. Without four-phonon scattering, whose calculated rates are unsure once they are so high, the mean width would be 3.9%. The fitted force constants give no imaginary phonon.", "The solution itself came to 1.69 W/(m K), as a mean over directions. That and the figures below may be far off, and count as no values. In our tests, crystals that were too anharmonic mostly came out at 0.4 to 0.9 times their measured conductivities, but CuI at 4 times. The force constants were fitted to the forces in 36 randomly displaced supercells, with Born charges found by perturbation theory with PBEsol+U, on the crystal as relaxed in that, with a U of 7 eV on Cu.", "By direction, the solution came to 1.22 W/(m K) along a, 1.93 along b and 1.48 along c, and its principal values are 0.95, 1.93 and 2.18. The lowest lies 28° from a.", "The heat capacity is 3.20 MJ/(m³ K). In displacements as large as classical thermal motion's, the cubic forces are 20% of the harmonic ones. The strongest bonds set that figure, which says little of a loosely held atom. Over all the modes, most of which carry little heat, the phonons' widths are on average 8.4% of their frequencies, and would be 3.9% without four-phonon scattering. Four-phonon collisions make 39% of the scattering of those that carry the heat.", "Half of the heat is carried by phonons below 120 cm⁻¹, and nine tenths below 466, in a spectrum that reaches 1243 and whose widest gap runs from 727 to 923. Half is carried by free paths of over 1.5 nm, in modes that hold 2.7% of the heat capacity. Half is carried by phonons that are faster than 2.5 km/s, and half by those that live longer than 0.53 ps. These medians follow whichever modes still carry the heat, so more scattering can raise them. Those figures are of the mean over directions. In the worst one, half of the heat is carried by modes that hold 0.43% of the heat capacity, and the carriers' velocities have a median component that way of 1.6 km/s, and their lifetimes a median of 1.5 ps. In the best, those are 1.7%, 2.1 km/s and 0.56 ps.", "By frequency, in steps of 100 cm⁻¹ from zero, the shares of the heat are 47, 22, 15, 6, 1, 4, 1, 0, 0 and 2%, with 3% above 1000. By branch, counted from the lowest at each wavevector, the first 6 carry 13, 20, 10, 2, 1 and 1%, and the other 60 together 52%.", "These are the 8 modes with the largest shares of the heat on this mesh of 250 wavevectors, each with its number of equivalent wavevectors, its frequency, speed and lifetime, and their joint share: branch 3 at q = (0, 0, 1/5), ×2, 58 cm⁻¹, 7.7 km/s, 3.2 ps, 4.3%; branch 2 at q = (0, 0, 1/5), ×2, 35 cm⁻¹, 4.5 km/s, 7.0 ps, 3.3%; branch 1 at q = (0, 0, 1/5), ×2, 23 cm⁻¹, 3.2 km/s, 12 ps, 2.8%; branch 2 at q = (1/5, 1/5, 0), ×4, 51 cm⁻¹, 3.6 km/s, 4.5 ps, 2.7%; branch 2 at q = (1/5, 0, 0), ×2, 37 cm⁻¹, 4.2 km/s, 5.1 ps, 2.7%; branch 2 at q = (1/5, 0, −1/5), ×2, 26 cm⁻¹, 2.9 km/s, 8.3 ps, 2.1%; branch 2 at q = (1/5, 1/5, −1/5), ×4, 47 cm⁻¹, 4.1 km/s, 2.6 ps, 2.0%; branch 1 at q = (0, 1/5, 0), ×2, 19 cm⁻¹, 2.3 km/s, 10 ps, 1.4%. The modes nearest Γ also stand for the longer waves that the mesh misses, so their shares, and those of the lowest frequencies, depend on the mesh. The four-phonon rates are sampled at random, so the lifetime and share of a mode that is scattered mostly that way can be far off.", "It would be 66% higher without four-phonon scattering, the same with one isotope of each element, and the same by relaxation times, which treat every collision as resisting the flow. Tunnelling between modes gives 44% of it, or 0.75 W/(m K), which is left out of the shares of the heat above. Our own correction for the longest sound waves, which phono3py's mesh samples poorly, gives 6% of the conductivity. In grains of 100 nm, whose walls scatter every phonon, it is 1.62 W/(m K), or 96% as much. Of the heat in those grains, tunnelling aside, half is carried below 138 cm⁻¹ and nine tenths below 517, and the lowest three branches carry 40%. With the bulk crystal's tunnelling, the conductivity within such a grain is 1.17 W/(m K) along a, 1.89 along b and 1.40 along c. Tunnelling isn't calculated again for the mean values without four-phonon scattering, with one isotope of each element and in grains, but is held at 0.75 W/(m K).", "By the fitted force constants, the lowest optical mode at Γ is 73 cm⁻¹, with 58% of its kinetic energy on O (27% on O3 and 25% on O1) and 32% on Cu; and the lowest mode of the waves that double the cell, at q = (1/2, 1/2, 1/2), is 53 cm⁻¹, with 51% of its kinetic energy on O (21% on O3 and 20% on O1) and 43% on Cu.", "At 600 K its phonons are strongly damped. Heat then also shifts their frequencies, which is left out, and can change the value by a third or more. The widths and the four-phonon share may be too high, and the conductivity too low, since the crystal has stiff bonds, with phonons up to 1243 cm⁻¹, and where such bonds swing, as in a molecular ion, this method can overstate four-phonon scattering.", "A separate calculation of its harmonic spectrum, by frozen waves, found no imaginary mode at its own wavevectors.", "The remaining notes are on the crystal's structure and ground state.", "Without a U, the gap in r²SCAN of a compound with moments on an open d shell can be several times too narrow."]}, "run_times": {"this_property": ["Drawing of randomly displaced supercells: 4 s on 4 vCPUs (AMD EPYC).", "r²SCAN single point, 40 runs (spin-polarised): from 46 s (132 atoms, 4 k-points) to 5.5 min (220 atoms, 9 k-points) on 16 vCPUs (AMD EPYC), summing to 77 min.", "PBEsol+U single point, 3 runs (44 atoms, spin-polarised): from 11 s (24 k-points) to 31 s (80 k-points) on 16 vCPUs (AMD EPYC), summing to 57 s.", "PBEsol+U search for the lowest filling of the orbitals (44 atoms, 6 k-points, spin-polarised, light settings): 69 s on 4 vCPUs (AMD EPYC).", "PBEsol+U relaxation (44 atoms, 24 k-points, spin-polarised, 8 steps): 33 s on 16 vCPUs (AMD EPYC).", "PBEsol+U single point with band energies, 2 runs (44 atoms, 80 k-points, spin-polarised): 56 s (bands at 61 k-points) and 71 s (bands at 74 k-points) on 16 vCPUs (AMD EPYC).", "PBEsol+U DFPT permittivity and Born charges with their ground state (44 atoms, 30 k-points, 48-point k-mesh for the field's response in a reduced basis, spin-polarised): 13 min on 16 vCPUs (AMD EPYC).", "phono3py and FourPhonon, phonon Boltzmann transport with three-phonon scattering and randomly sampled four-phonon processes, after a fit of force constants to given forces (22 atoms, 250 three-phonon q-points): 4.3 min on 16 vCPUs (AMD EPYC).", "Together these used 26 vCPU-hours."]}}